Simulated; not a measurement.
{"formula": "Pd8Sb", "space_group": "I4/mmm", "property": "orbital make-up of the electronic states", "method": {"name": "r²SCAN, with Löwdin's projections of the states", "program": "our DFT code", "known_error": "In our tests on 61 crystals, our DFT code and VASP agreed within 0.05 eV on a centre and 1 point on a share nine times in ten, but another choice of orbitals often changes a share by 10 to 60% of itself, and typically moves a centre by 0.1 eV, or by 0.3 for an early metal's d and 0.7 for a metal's p."}, "notes": ["Our DFT code projects the states on free atoms' orbitals, made orthogonal by Löwdin's method, and our own script averages over energy, so counts and shares are approximate.", "A shell's centre is the mean energy of the middle 80% of its filled states, over all its element's atoms, and its marks are the means around their 10% and 90% points. Its count includes its share of the bonds, so a formally empty shell has one too.", "Energies are from the Fermi level, and states are counted down to −12 eV, or −17 for Sb 5s and Sb 5p. A shell may have gaps between its marks, so its centre is a mean and needn't be a level. Weight in a distant band can pull a mark far out, and the centre too.", "Densities of states are of both spins, and are converged to about 5%, except beside narrow peaks and in dips. Those at the Fermi level are averaged over about 0.1 eV, so beside a steep edge they take in its tail.", "The rest of the states lies in shells that aren't named, such as most elements' outer s, or in no orbital, as between the atoms. Most metals' empty p shells aren't projected on, so their neighbours' counts and shares take in part of that weight.", "These states are calculated without spin–orbit coupling, which would split Sb 5p."], "values": {"filled_shells": {"Pd 4d": {"electrons_per_atom": 9.3, "centre_eV": -2.55, "lower_mark_eV": -4.6, "upper_mark_eV": -0.6}, "Sb 5s": {"electrons_per_atom": 1.5, "centre_eV": -10.26, "lower_mark_eV": -11.3, "upper_mark_eV": -2.5}, "Sb 5p": {"electrons_per_atom": 3.0, "centre_eV": -4.9, "lower_mark_eV": -6.2, "upper_mark_eV": -1.7}}, "states_at_the_fermi_level_per_eV_per_atom": 0.99, "mean_states_per_eV_per_atom_in_ranges_from_the_fermi_level": {"−1.5 to 0 eV": 1.67, "−0.3 to 0 eV": 1.35, "0 to 0.3 eV": 0.57, "0 to 1.5 eV": 0.39}, "shares_at_the_fermi_level_percent": {"Pd 4d": 90, "Sb 5p": 2, "Sb 5s": 2, "the rest": 6}, "states_at_the_fermi_level_per_eV_per_atom_of_its_element": {"Pd 4d": 0.99, "Sb 5s": 0.15, "Sb 5p": 0.22}}, "structure": {"cell": {"a": 8.316, "c": 4.012}, "sites": [["Pd", "8h", 0.333, 0.333, 0], ["Pd", "8i", 0.3338, 0, 0], ["Sb", "2a", 0, 0, 0]], "relaxed_in": "r²SCAN", "starting_structure": "a calculated one from the Alexandria database"}, "ground_state": {"method": "r²SCAN", "program": "our DFT code", "energy_above_hull_meV_per_atom": 1, "magnetic_order": "none"}, "notes_on_the_results": {"notes": ["Within 1.5 eV of the Fermi level the density of states, per eV and atom and averaged over about 0.1 eV, is highest (2.15) at −0.80 eV. Within 1.5 eV of the Fermi level it is lowest (0.25) at the upper end of that range."]}, "run_times": {"this_property": ["Our DFT code, r²SCAN single point with density of states (9 atoms, 10×10×10 k-mesh, 18×18×18 k-mesh for the density of states): 33 s on 16 vCPUs (AMD EPYC)."]}}